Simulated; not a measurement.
{"formula": "Te", "space_group": "P3_121", "property": "surface energy and band edges", "of": {"face": "(1 0 -1 0)", "termination": "Te, with Te at 1.03 Å and Te at 2.05 Å beneath it as cut"}, "method": {"name": "r²SCAN+rVV10 on a slab, with HSE06 for the band edges that are marked so", "program": "dft", "known_error": "In our tests on ten faces, ionisation energies were on average 0.4 eV off in HSE06 and 0.8 in r²SCAN, and up to 1.1 and 1.7 too low (MgO), and seven faces' affinities 0.3 and 0.4 eV off on average, and up to 0.9 and 1.2; the surface energy is untested."}, "notes": ["Layers, chains or molecules can stay where the learned potential left them, with forces under the limit, so the outer atoms' moves are unsure.", "The cut breaks no bond between nearest neighbours.", "The slab is bare and stoichiometric. A learned potential (PET-OMat) chose its cut and starting positions, from which r²SCAN+rVV10 relaxed it, with its middle held. A reconstruction may have been missed.", "The remaining notes are on the crystal's structure and ground state.", "The ground state's two gaps alone don't show whether spin–orbit coupling has inverted the bands.", "With spin–orbit coupling a gap in r²SCAN+rVV10 is usually too narrow, unless the bands are inverted, so it needn't be nearer the real one than the gap without."], "caution": "Some of these results are doubtful; see the notes after them.", "values": {"surface_energy_J_per_m2": 0.23, "ionisation_energy_eV": 4.72, "electron_affinity_eV": 4.41, "ionisation_energy_hse06_eV": 4.87, "electron_affinity_hse06_eV": 4.26, "gap_at_face_eV": 0.31, "tensile_surface_stress_averaged_over_directions_N_per_m": 0.4, "outer_atoms_move_out_from_slab_middle_A": {"Te": -0.03}}, "measured": ["Measured on Te (P3121): electron affinity 4.44 eV (298 K).", "Measured on Te (P3121): electron affinity 4.6 eV.", "Measured on Te (P3121): ionisation energy 4.9 eV (photoemission threshold).", "Measured on Te (P3121): ionisation energy 4.9 eV (sum of gap and electron affinity)."], "structure": {"cell": {"a": 4.466, "c": 5.949}, "sites": [["Te", "3a", 0.2649, 0, "1/3"]], "relaxed_in": "r²SCAN+rVV10", "starting_structure": "a measured one from the Crystallography Open Database", "slab": {"atoms": 18, "thickness_A": 23.2, "surface_cell": {"a": 4.47, "b": 5.95, "gamma": 90.0}}}, "ground_state": {"method": "r²SCAN+rVV10", "program": "dft", "energy_above_hull_meV_per_atom": 0, "magnetic_order": "none"}, "notes_on_the_results": {"notes": ["The values leave out spin–orbit coupling, which takes the crystal's gap from 0.31 to 0.13 eV, and can move both band edges. If it inverts the bands, the real face may have states that cross the gap.", "The remaining notes are on the crystal's structure and ground state.", "Learned potentials relaxed some other structures of this formula and put them higher, and DFT didn't calculate them, so one may still be lower.", "In r²SCAN+rVV10, a gap as narrow as this crystal's is often half the real one, or less."]}, "run_times": {"this_property": ["The learned potential PET-OMat, first guess at the structure, which DFT may not use (3 atoms): 10 s on 4 vCPUs (AMD EPYC).", "The learned potential PET-OMat, screening and relaxations of candidate slabs, 3 runs (at most 128 atoms): from 44 s (1 face) to 2.3 min (12 faces) on 16 vCPUs, summing to 3.8 min.", "r²SCAN+rVV10 relaxation in a fixed cell, 6 runs (cell with vacuum): from 36 s (12 atoms, 20 k-points, 3 steps) to 7.0 min (21 atoms, 15 k-points, 7 steps) on 16 vCPUs, summing to 18 min.", "r²SCAN+rVV10 single point, 7 runs: from 11 s (3 atoms, 315 k-points) to 3.4 min (21 atoms, 9 k-points, cell with vacuum) on 4 vCPUs, summing to 7.8 min.", "r²SCAN+rVV10 single point, 6 runs (cell with vacuum): from 37 s (21 atoms, 28 k-points) to 2.8 min (30 atoms, 20 k-points) on 16 vCPUs, summing to 7.7 min.", "r²SCAN+rVV10 single point with band energies, 3 runs (cell with vacuum): from 63 s (21 atoms, 28 k-points, bands at 35 k-points) to 2.5 min (30 atoms, 20 k-points, bands at 29 k-points) on 16 vCPUs, summing to 5.5 min.", "r²SCAN+rVV10 single point with band energies, 2 runs (3 atoms, bands at 1 k-point): 12 s (240 k-points) and 13 s (144 k-points) on 4 vCPUs.", "HSE06 single point with band energies (3 atoms, 144 k-points, bands at 3 k-points): 17 s on 16 vCPUs (AMD EPYC).", "HSE06 single point, 3 runs (cell with vacuum): from 7.4 min (12 atoms, 12 k-points) to 12 min (15 atoms, 12 k-points) on 16 vCPUs (Intel Xeon), summing to 28 min.", "Together these used 17 vCPU-hours.", "These runs were for 3 cuts of its faces together."]}}